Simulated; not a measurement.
{"property": "XPS core-level shifts at a defect", "host": "monoclinic ZrO₂", "formula": "ZrO2", "space_group": "P2_1/c", "defect": "N on a site of O next to Sr on a site of Zr", "symbol": "N_O–Sr_Zr(-1)", "charge": -1, "series": ["Core-level shifts of N in monoclinic ZrO₂", "Core-level shifts of Sr in monoclinic ZrO₂", "Core-level shifts of the host's atoms around a guest on a site of O next to Sr on a site of Zr in monoclinic ZrO₂"], "method": "Every value is calculated by DFT, and not measured, in the plane-wave PAW program VASP 6.6.1. The cell has 144 sites, on a lattice from r²SCAN in our DFT code, with one mean-value k-point, a cutoff of 410 eV and the PAW files N, O, Sr_sv and Zr_sv. The start is the lowest state of this charge in an earlier search of many sites, shapes and spins, in r²SCAN and HSE06. Its relaxation is in the meta-GGA r²SCAN, as a closed shell. That state's bonds, charges and core levels are used to choose at most three atoms, within 5.5 Å of the defect. On that structure, r²SCAN, the screened hybrid HSE06 and the GGA PBEsol give each one's binding energy as the difference of two total energies (ΔSCF), without and with a whole core hole. Its electron leaves the cell, the valence electrons relax, and the atoms and the other core electrons are held. The hole has no spin, and there is no spin–orbit coupling. Such an energy holds a constant of the PAW file, so only its shift is given, from a reference in the same supercell. Our own code aligns each cell with the perfect one by its far atoms' core levels, and takes out the potential of a charged defect's images, as Kumagai and Oba's point charges (Phys. Rev. B 89, 195205) in the crystal's calculated static permittivity. Bader charges are from critic2, with the smooth valence density summed in the whole density's basins, so they can differ from all-electron ones. The warm-ups start from neutral atoms' density, which in a charged cell draws a harmless warning from VASP's mixer (BRMIX).", "definitions": "A positive shift is to a higher binding energy. It's that between two peaks of one sample, with one Fermi level, in the limit of few defects. A defect that moves the Fermi level also moves all the peaks together, which isn't counted. A charged defect's own potential is counted, with no screening by free carriers or by a nearby defect of the other sign. The initial-state part is from the Kohn–Sham core level in the ground state, and the screening part is the rest, which is negative where the electrons screen the hole better than at the reference. The final state is the one that an SCF with a closed shell reached, and there are no satellites, widths or intensities. Few atoms lie beside a dilute defect, so a shift doesn't show that its peak could be seen. A small v is a vacancy.", "lab_check": "This method missed its lab check, whose mark was a mean miss of 25%. On 36 shifts of a host's atom with one or two known bonds changed, r²SCAN's mean miss was 0.63 eV, or 56% of the measured shifts' mean size (59% in HSE06 and 52% in PBEsol). Of the 34 that were measured at 0.3 eV or more, it gave 33 the right sign and 1 almost no shift, but it gave the smaller shift of Si–H in silicon the wrong sign. All are lines of O, C, Si, Ge or As, so no metal's line was checked, and none was measured at a lone defect in a bulk crystal. They are of the same bond at a surface, at an interface or in a film, where its strain, screening and charge differ. Our shift was too large in 13 of the 14 where our defect was charged (mostly O–H), and too small in 15 of the 22 where it was neutral. On 6 shifts between two forms of a guest, mostly in heavily doped or implanted samples, r²SCAN's mean miss was 2.55 eV (89%), with every sign right. Most of that miss is from two shifts in SiO₂ between forms of opposite charge, which it made about 2.5 times too large.", "known_error": "In our tests in r²SCAN, a cell about twice as large moved 35 shifts at 16 charged defects by a mean 0.02 eV (1.5% of their mean size) and at most 0.08, and 12 shifts at 6 neutral ones by a mean 0.04 eV (6%) and at most 0.15, at a deep defect in silicon. A cutoff of 600 eV with harder PAW files for the light elements moved 20 shifts by a mean 0.01 eV (0.7%). Like atoms' core levels in the perfect cells differ by up to 0.04 eV, and mostly by under 0.01, so a shift of under 0.1 eV means little. Searching 61 defects again, with three times the random moves, found a lower state at 7 of their 183 stable charges (4%).", "lines": [{"line": "N 1s", "atom": "N1", "which": "the defect's own N", "neighbours_in_r²SCAN": "1 O at 1.53 Å, 3 Zr at 2.08 to 2.53 Å and 1 Sr at 2.68 Å", "Bader_charge_in_r²SCAN_e": -0.96, "against": "the line of N_O(-1) in the same crystal", "shift_eV": {"r²SCAN": 2.58, "HSE06": 2.63, "PBEsol": 2.43}, "agreement_between_methods": "The three methods agree on the sign. They span 0.20 eV, or 8% of their mean size.", "parts_in_r²SCAN_eV": {"initial_state": 2.14, "screening": 0.44}, "alignment_and_images_included_in_r²SCAN_eV": -0.04, "reference_sites_in_r²SCAN": [{"neighbours": "4 Zr at 2.11 to 2.19 Å and 4 O at 2.59 to 2.72 Å", "Bader_charge_e": -1.68}]}, {"line": "Sr 3d", "atom": "Sr2", "which": "the defect's own Sr", "neighbours_in_r²SCAN": "6 O at 2.29 to 2.64 Å and 1 N at 2.68 Å", "Bader_charge_in_r²SCAN_e": 1.6, "against": "the line of Sr_Zr(-2) in the same crystal", "shift_eV": {"r²SCAN": 1.25, "HSE06": 1.28, "PBEsol": 1.19}, "agreement_between_methods": "The three methods agree on the sign. They span 0.09 eV, or 7% of their mean size.", "parts_in_r²SCAN_eV": {"initial_state": 1.23, "screening": 0.02}, "alignment_and_images_included_in_r²SCAN_eV": 0.18, "reference_sites_in_r²SCAN": [{"neighbours": "7 O at 2.28 to 2.47 Å", "Bader_charge_e": 1.58}]}, {"line": "Zr 3d", "atom": "Zr5", "which": "the Zr whose bonds the defect changes most, or one of several such, which is on or near a site of its own, 2.1 Å from the nearest part of the defect", "neighbours_in_r²SCAN": "6 O at 1.97 to 2.42 Å and 1 N at 2.13 Å", "Bader_charge_in_r²SCAN_e": 2.56, "against": "the line of Zr in the perfect crystal", "shift_eV": {"r²SCAN": -0.62, "HSE06": -0.64, "PBEsol": -0.59}, "agreement_between_methods": "The three methods agree on the sign. They span 0.05 eV, or 8% of their mean size.", "parts_in_r²SCAN_eV": {"initial_state": -0.58, "screening": -0.04}, "alignment_and_images_included_in_r²SCAN_eV": -0.18, "reference_sites_in_r²SCAN": [{"neighbours": "7 O at 2.05 to 2.27 Å", "Bader_charge_e": 2.66}]}], "structure_in_r²SCAN": {"shape": "One N lies between the sites, with 1 O at 1.53 Å, 3 Zr at 2.08 to 2.53 Å and 1 Sr at 2.68 Å. One Sr lies 0.40 Å from a 7-fold site of Zr, with 6 O at 2.29 to 2.64 Å and 1 N at 2.68 Å. A 3-fold site of O is empty, 1.09 Å from the N and 1.69 Å from the Sr. Those two atoms are 2.68 Å apart. The empty site of O is of kind 2 of 2, which has 3 Zr at 2.05 to 2.16 Å in the perfect crystal.", "largest_force_eV_per_Å": 0.03, "triplet_above_the_closed_shell_at_this_structure_and_k_point_eV": 3.27, "nearest_and_most_shifted_atoms": {"columns": "atom, x, y and z (Å from the defect's middle), Bader charge (e), and initial-state shift (eV; N 1s, O 1s, Sr 3d and Zr 3d) from its own site in the perfect crystal, or for one of the defect's own atoms from its reference", "rows": ["N1 1.192 0.266 0.232 -0.96 +2.14", "Sr2 -1.309 -0.557 -0.287 +1.60 +1.23", "O3 2.434 0.653 1.041 -0.98 +1.94", "Zr4 1.334 2.033 -0.852 +2.58 -0.36", "Zr5 0.864 -0.449 2.208 +2.56 -0.58", "O6 -0.379 -2.533 -0.973 -1.29 -0.78", "O7 -2.421 0.838 -1.795 -1.34 -0.53", "O8 -0.808 -1.446 1.901 -1.29 -0.41", "O9 -2.804 0.893 1.021 -1.35 -0.43", "Zr10 3.421 -0.824 -0.248 +2.64 -0.06", "O11 2.004 -2.093 0.839 -1.35 -0.35", "O12 -2.787 -1.897 -1.957 -1.35 -0.58", "O13 -3.241 -1.954 0.840 -1.35 -0.63", "O14 0.430 1.044 -2.478 -1.33 +0.15", "O15 2.938 0.749 -1.743 -1.37 -0.27", "O16 -0.513 2.816 -0.897 -1.32 +0.19", "Zr17 1.313 -3.473 -0.659 +2.63 -0.47"]}, "references": {"N_O(-1)": "One N lies on a 4-fold site of O, with 4 Zr at 2.11 to 2.19 Å and 4 O at 2.59 to 2.72 Å. The site of O that holds N is of kind 1 of 2, which has 4 Zr at 2.15 to 2.27 Å in the perfect crystal.", "Sr_Zr(-2)": "One Sr lies on a 7-fold site of Zr, with 7 O at 2.28 to 2.47 Å."}, "primitive_cell_Å": ["5.1534 0.0000 -0.0098", "0.0000 5.2249 0.0000", "-0.8617 0.0000 5.2606"], "supercell_matrix": [[-1, -2, -1], [1, -2, 1], [-2, 1, 1]], "nearest_image_Å": 12.5}, "run_times": ["r²SCAN relaxation in VASP, with core levels and a triplet's single point, 3 runs (144 atoms): 720 to 2,286 s each on 16 vCPUs (AMD EPYC, Intel Xeon).", "r²SCAN relaxation of the perfect cell in VASP, with core levels and Bader charges (144 atoms): 405 s on 16 vCPUs (AMD EPYC).", "r²SCAN single point in VASP, and its Bader charges in critic2, 4 runs (144 atoms): 221 to 312 s each on 16 vCPUs (AMD EPYC).", "r²SCAN single points without a core hole and with each, in VASP, from a semilocal warm-up, 5 runs (144 atoms): 501 to 1,399 s each on 16 vCPUs (AMD EPYC, Intel Xeon).", "HSE06 single point without a core hole, in VASP, from a semilocal warm-up, 4 runs (144 atoms): 988 to 1,479 s each on 16 vCPUs (AMD EPYC, Intel Xeon).", "HSE06 single point with a core hole, in VASP, from a semilocal warm-up, 8 runs (144 atoms): 850 to 1,312 s each on 16 vCPUs (AMD EPYC, Intel Xeon).", "PBEsol single points without a core hole and with each, in VASP, from a semilocal warm-up, 5 runs (144 atoms): 239 to 676 s each on 16 vCPUs (AMD EPYC).", "PBEsol single point without a core hole, in VASP, from a semilocal warm-up (144 atoms): 140 s on 16 vCPUs (AMD EPYC)."]}